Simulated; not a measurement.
{"formula": "Au9ZnIn2", "space_group": "P-1", "property": "relaxed structure and formation energy", "method": {"name": "r²SCAN", "program": "dft", "known_error": "On alloys and other crystals with few anions or none in our tests, it missed measured formation enthalpies by 0.05 eV per atom and volumes by 1.5% on average. Its competing phases and elements may have used any of our builds. Put on one zero, their energies agreed within 0.13 meV per atom in nine of ten, but about one magnetic run in fifty ended in another state."}, "notes": ["The values with spin–orbit coupling rest on a further run, with no atom moved. All the others leave it out.", "The hull is built from a list of measured and predicted phases of these elements, in the same method. Most of those were relaxed by a learned potential and then loosely by DFT, which in a few left the potential's cell as it was.", "In our tests the cohesive energies of 22 transition metals missed by 0.4 eV per atom on average, and a compound carries its elements' errors in proportion.", "The states at the Fermi level are averaged over about 0.1 eV.", "A label such as Au1 counts that element's sites, in the structure's order.", "The formation energy is relative to fcc Au, hcp Zn and tetragonal In.", "Our list of phases has no other structure of this formula, so none was compared."], "caution": "Some of these results are doubtful; see the notes after them.", "structure": {"cell": {"a": 5.269, "b": 6.465, "c": 7.503, "alpha": 72.75, "beta": 73.82, "gamma": 73.08}, "sites": [["Au", "1a", 0, 0, 0], ["Au", "2i", 0.1464, 0.5378, 0.1116], ["Au", "2i", 0.1566, 0.0962, 0.3027], ["Au", "2i", 0.1851, 0.6401, 0.4436], ["Au", "2i", 0.3338, 0.1989, 0.671], ["Zn", "1d", 0.5, 0, 0], ["In", "2i", 0.3933, 0.698, 0.7336]], "relaxed_in": "r²SCAN", "before_relaxation": {"source": "a calculated one from the Alexandria database", "space_group": "P-1", "cell": {"a": 5.302, "b": 6.639, "c": 7.472, "alpha": 72.05, "beta": 74.29, "gamma": 72.81}, "sites": [["Au", "1a", 0, 0, 0], ["Au", "2i", 0.0884, 0.5435, 0.143], ["Au", "2i", 0.155, 0.089, 0.3074], ["Au", "2i", 0.2236, 0.6271, 0.4545], ["Au", "2i", 0.3191, 0.1626, 0.636], ["Zn", "1d", 0.5, 0, 0], ["In", "2i", 0.3936, 0.6781, 0.7704]]}}, "values": {"formation_energy_eV_per_atom": -0.105, "energy_above_hull_meV_per_atom": 40, "cohesive_energy_eV_per_atom": 3.19, "band_gap_eV": 0.0, "states_at_fermi_level_per_eV_per_atom": 0.26, "unenhanced_sommerfeld_coefficient_mJ_per_K2_per_mol_of_atoms": 0.61, "density_g_per_cm3": 15.04, "volume_Å3_per_atom": 19.02, "magnetic_order": "none", "formation_energy_with_spin_orbit_eV_per_atom": -0.106, "band_gap_with_spin_orbit_eV": 0.0, "states_at_fermi_level_with_spin_orbit_per_eV_per_atom": 0.26, "dimensions_of_bonding": 3, "is_polar": false, "nearest_neighbours_Å": {"Au–Zn": 2.59, "Au–Au": 2.78, "Au–In": 2.79}, "neighbours": {"Au1": "2 Zn at 2.63 Å, 6 Au (2 at 2.79, 2 at 2.80 and 2 at 2.90 Å) and 2 In at 3.12 Å", "Au2": "6 Au (5 at 2.78 to 2.97 and 1 at 3.34 Å) and 3 In (1 at 2.79, 1 at 2.81 and 1 at 3.37 Å)", "Au3": "1 Zn at 2.59 Å, 7 Au (6 at 2.78 to 3.05 and 1 at 3.44 Å) and 2 In at 2.87 and 2.95 Å", "Au4": "8 Au (7 at 2.80 to 2.90 and 1 at 3.34 Å) and 2 In at 2.85 and 2.95 Å", "Au5": "1 Zn at 2.68 Å, 7 Au (6 at 2.80 to 2.97 and 1 at 3.44 Å) and 3 In (1 at 2.94, 1 at 3.07 and 1 at 3.51 Å)", "Zn": "6 Au (2 at 2.59, 2 at 2.63 and 2 at 2.68 Å)", "In": "11 Au at 2.79 to 3.51 Å and 1 Zn at 3.42 Å"}, "lowest_mixture_of_other_formulas": [{"formula": "Au10In3", "space_group": "P6_3/m", "share_of_atoms": 0.619, "formation_energy_eV_per_atom": -0.131, "structure_is_from": "the Materials Project"}, {"formula": "Au3Zn", "space_group": "Cmce", "share_of_atoms": 0.333, "formation_energy_eV_per_atom": -0.149, "structure_is_from": "the Materials Project"}, {"formula": "AuIn", "space_group": "Cmcm", "share_of_atoms": 0.048, "formation_energy_eV_per_atom": -0.28, "structure_is_from": "our own calculations"}], "energy_above_that_mixture_meV_per_atom": 40}, "notes_on_the_results": {"notes": ["DFT reaches this structure both by itself and after a learned potential has taken the relaxation's first steps. No distortion of lower symmetry was looked for, except any that an order of spins or orbitals brings, so the crystal may be unstable against one.", "The crystal's relaxation moved far from the starting structure.", "No lower state came from starting with parallel spins."]}, "run_times": {"relaxation_and_ground_state": ["The learned potential PET-MAD, first guess at the structure, which DFT may not use (12 atoms): 14 s on 4 vCPUs (AMD EPYC).", "r²SCAN single point, 2 runs (12 atoms, 48 k-points, spin-polarised): 31 to 34 s each on 4 vCPUs (Intel Xeon).", "r²SCAN single point, 4 runs (12 atoms): from 9 s (168 k-points, light settings) to 19 s (384 k-points) on 16 vCPUs, summing to 55 s.", "r²SCAN relaxation, 4 runs (12 atoms): from 16 s (72 k-points, 5 steps) to 2.0 min (384 k-points, 7 steps) on 16 vCPUs, summing to 4.4 min.", "r²SCAN single point with band energies (12 atoms, 224 k-points, bands at 474 k-points): 22 s on 16 vCPUs (AMD EPYC).", "r²SCAN single point with density of states (12 atoms, 96 k-points, 768-point k-mesh for the density of states): 39 s on 16 vCPUs (Intel Xeon).", "r²SCAN+SOC single point with density of states (12 atoms, 96 k-points, 768-point k-mesh for the density of states): 1.9 min on 16 vCPUs (Intel Xeon).", "Together these used 2.3 vCPU-hours."]}}